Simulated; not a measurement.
{"film": "RuAl", "face": "RuAl(100)", "precursor": "Ru(tmm)(CO)3", "co_reactants": ["Al(N(CH3)2)3", "H2"], "abbreviations": {"tmm": "trimethylenemethane, C4H6"}, "about": "A calculated cycle of thermal atomic layer deposition (ALD), in growth on one face of the film itself, so it says nothing of nucleation on another material. Its values are calculated, and use a measurement only where they say so. The precursor and the process may never have been tried, and volatility wasn't calculated. * marks an adsorbed species, (g) a gas and (s) a solid. Formulas show which atoms are joined, and no multiple bonds.", "caveat": "In rev-vdW-DF2's tests of this slab with Cl, CO and an adatom, a finer k-mesh than the energies' moved an energy of adsorption by up to 0.02 eV (0.9%), a wider cell (where the site was the same) by 0.02 eV (0.9%), and more held layers by 0.02 eV (1.2%), where the percentages are of those energies' mean size.", "series": ["Thermal ALD on RuAl(100) with Al(N(CH3)2)3 and then H2, in which the metal's precursor changes", "Thermal ALD on RuAl(100) from Ru(tmm)(CO)3, in which the co-reactant changes", "Thermal ALD from Ru(tmm)(CO)3 and Al(N(CH3)2)3 and then H2, in which the film or its face changes"], "conditions": "Ru(tmm)(CO)3 at 10 Pa for 2 s, then Al(N(CH3)2)3 at 100 Pa for 10 s, then H2 at 100 Pa for 10 s, each followed by 5 s in vacuum. Single Al(N(CH3)2)3 units are in equilibrium with larger molecules, which are taken to land as such units with no barrier.", "method": {"slab": "The slab was cut from the crystal at rev-vdW-DF2's lattice (a = 2.993 Å), and is 8.8 Å thick, with its lowest 57% of atoms held and Al outermost. In rev-vdW-DF2 it had the lowest surface energy of 8 endings of 5 low-index faces that aren't polar, each in its smallest cell, at chemical potentials midway between those of the film's equilibria with its two neighbouring solids.", "dft": "Plane-wave PAW DFT in our DFT code. Each adsorbed fragment and each step was calculated alone on a slab about 11 to 14 Å wide. Learned potentials proposed poses and paths, and rev-vdW-DF2 gave the structures and the adsorbates' harmonic vibrations. r²SCAN+rVV10, optB88-vdW and RPBE are single points on those. optB88-vdW is close kin to rev-vdW-DF2, so their agreement shows little. RPBE has no dispersion, and can leave a molecule unbound on those structures, which acts as a false barrier to its landing, so its kinetics means little for bulky precursors.", "network": "The steps were listed by rule: the loss of each ligand, the scissions of small fragments, chosen transfers of H and of ligands, and the ways to volatile products. A step outside that list may be faster. A metal complex or silane that any of our cycles doses is taken only in the pose in which it lands, even where a step makes it on the face. Some have a form that is lower by 0.2 to about 2 eV, so such a step can be far too slow. A larger ligand breaks down only by the one or two routes that a rough search with the learned potential PET-MAD found easiest, and takes H in one order. That choice matters: for one Ru precursor, adding other cycles' carbon fragments cut the growth 7 to 600 times, and the precursor's own deposition thousands of times. The co-reactant by itself runs on all this cycle's steps, which depend on the precursor's ligands, so its own deposit, and whether growth counts as self-limited, can differ greatly between cycles on one face.", "rates": "Harmonic transition-state theory, on the adsorbates' own modes less a saddle's lowest, with those under 50 cm⁻¹ raised to that, and ideal gases with their full entropy. There's no tunnelling, and equivalent paths count once. Diffusion and a molecule's landing in its adsorbed state are assumed to have no barrier. An atom joins or leaves a solid, with no barrier, as a bare adatom. On a flat face a lone one usually lies well above the solid, so the last ligand may leave more easily at a real step or island. A metal atom can also do so with one of the face's O, as at a kink, and in a further run with one halogen. Either can give etching, which may or may not be real. Where DFT's layers of a compound film's own elements, or of Al or Zn, gather into islands, atoms also pass straight between those and the solids, which can speed etching as well as growth, though a step's values are a lone adatom's. Other atoms first have to leave theirs.", "simulation": "Our own mean-field rate equations, with 15 sites a nm² and nothing fitted to measurements, ran from the clean face for up to 100 cycles. Residues can go on building up for thousands, so even a growth that isn't marked as still changing may later fall, or stop. By-products never return, one with a metal, Si or B but no C or H leaves no faster than its vapour pressure in that functional allows (where it isn't also a reactant, and the calculated solids and 100 Pa of O2 can make it up; RPBE's is often many powers of ten above the others', and can give false etching), and the face keeps its structure. In a cycle, residues stay on top and block the face, and a solid that their chemical potentials favour is only noted. The precursor was also run by itself, on the steps that all its cycles on this face share, and once more with its metal's carbides, nitrides, oxides and phosphides free to grow and one atomic layer of the film within reach. Any carbon of its own can also become graphite, with no barrier, in a third such run, and in no other. In those three its own O, and its N except on a nitride, are crowded as its other fragments are. No other solid has a surface of its own, so the model can miss the growth of an oxide that ends a real window. The cycles ended sooner only where they repeated exactly, or were very slow to integrate. Any others are marked as still changing if their deposit varied by over 5% plus 0.005 atoms a nm² in the last 30, unless they swing. A swing's mean can depend on the time steps. The metal and each calculated compound of the film's two elements can grow, with no barrier to nucleation or to mixing, though a bare metal atom reaches a compound only through its pure solid, and one atomic layer of the earlier film can react in each cycle, or in the whole of a reactant's run by itself. Many windows rest on that depth. Bare foreign adatoms that are under 1e-20 a site name no solid, unless the face also holds islands of them, or bare carbon chains.", "crowding": "A fragment's binding weakens as in DFT's layers of it, or of one with the same two or more atoms other than H, and steeply beyond the densest, which a small cell can make too sharp for a large ligand. Any other, and NH3, is raised by the layer's spreading pressure times its van der Waals footprint, and if it's volatile by at most its binding. Any attraction in DFT's layers is left out, unless single atoms gather into islands. A gas with a calculated vapour pressure counts as volatile above 1e-4 Pa, a sharp switch that can itself start or stop the growth. Only this cycle's own layers lend their curves, so another cycle on this face may crowd the same fragment differently. A molecule that may lie on top of the layer takes almost no room, so one that evaporates slowly can pile up past a layer. A metal complex's saddle is raised as its reactants are, and any other by the mean of its two sides. There are no hydrogen bonds between unlike species, so NH3 and H2O are hindered too much. In 5678 of our rev-vdW-DF2 calculations of a fragment or a saddle in a layer of another, made after this rule was chosen, the mean rise was 0.52 eV, and 0.80 eV by this rule, whose mean error was 0.50 eV (77% of the rises' mean size). 40% of those layers were of O, CO, Cl or F, and 75% on pure metals. A full layer can jam, since a step's products need their whole size in it, which can give a false lack of growth. Growth can be very sensitive to those sizes: making one residue 7% smaller cut one cycle's a hundredfold, and giving fragments that differ only in H their own sizes, in place of one, moved some onsets by over 200 K, in several functionals alike. The model also assumes that H crowds only H, that bare metal atoms crowd only each other, that a co-reactant's own O, N, halogen, Si, B, Al or Zn species crowd only each other (but for O beside a halide or oxide precursor), and that all the rest crowd each other. In DFT's layers those groups do crowd each other. The assumption stands in for a real layer's defects and for reactions on top of it, so the groups' amounts can add up to more than a real face holds. One further run has a single group. Where a layer was calculated in two cells, and its lone fragment binds more strongly in the wider one than in the narrower, that gain is left out, as is any smaller repulsion."}, "checks_against_measurements": ["This model missed our pass mark against published processes (70% of each outcome right, and temperatures within 50 K, better than guessing their median and 75% in order). So did an earlier version, whose cases guided its changes. It ran at its own doses, on flat faces, and is fitted to no case, but wasn't built blind to any. Growth counted, self-limited or not, at any temperature that the paper tried, unless one foreign solid stayed favoured. The figures are rev-vdW-DF2's. Its new cases are too few for a pass. Of 6 processes that grew the metal, it grew it in 3, but all of those are just old cases with one more dose. In 6 that grew an oxide or a nitride, it grew no metal, but nothing else either. For 7 precursors, its temperatures of decomposition were a mean 219 K from the published ones (42% of the absolute temperature; +162 K with its sign), or 120 K (23%; +40 K) if their carbon can become graphite, against 85 K for guessing their median. Many of the published ones are only upper bounds, and one is disputed. On the old cases, which are no test of the changes, it grew the metal in 19 of the 24 that did (RPBE in 4, and rev-vdW-DF2 in 2 if every adsorbate crowds every other), and wrongly in 3 of the 11 that didn't. It was off by 78 K (16%; +58 K) in 18 lowest reported temperatures of growth, against 47 K for guessing, and by 267 K (50%; +255 K) in 8 of decomposition, or 126 K (24%; +37 K) with graphite, against 86 K. Temperatures outside 50 to 650 °C count as those ends, and without graphite 9 of the 15 precursors didn't decompose below 650 °C. Most of the processes that grew the metal burn the ligands of Ru, Rh or Ir, and none confirms the model's growth from a chloride, or of a silicide or an aluminide.", "Against the tabulated enthalpies of 26 whole reactions of 12 precursors (halides, carbonyls and RuO₄), for each molecule of precursor, the mean absolute error was 1.57 eV (47% of the mean size) in rev-vdW-DF2, 1.59 (47%) in r²SCAN+rVV10, 1.94 (57%) in optB88-vdW and 1.76 (52%) in RPBE. Every one was too far uphill in every method, so the methods' spread doesn't show this error. VASP repeated three of them in all but RPBE, and was a further 0.05 to 0.36 eV uphill (2% to 13% of the error). In rev-vdW-DF2, 93 differences between them of over 0.3 eV (5.1 on average) were 15% off, and 95% had the right sign. So rev-vdW-DF2 missed our pass mark (0.5 eV and 15%). For 3 that burn two precursors' ligands, the mean absolute error was 5.53 eV (8.9% of the mean size) in rev-vdW-DF2, 4.46 (7.1%) in r²SCAN+rVV10, 5.67 (9.1%) in optB88-vdW and 4.88 (7.8%) in RPBE. So rev-vdW-DF2 missed our pass mark (the same).", "Against 15 barriers of small molecules on Ru, Rh, Ir and NiAl, derived from measurements (three are those of functionals that match molecular beams, one of them RPBE), the mean absolute error was 0.41 eV (46% of the mean size) in rev-vdW-DF2, 0.50 (55%) in r²SCAN+rVV10, 0.35 (39%) in optB88-vdW and 0.16 (18%) in RPBE. On average rev-vdW-DF2 put the 7 from the gas 0.56 eV (77%) too low, the 5 splittings on the surface 0.29 eV (31%) too low and the 3 recombinations 0.28 eV (22%) too high. In rev-vdW-DF2, 29 differences between them of over 0.2 eV (0.87 on average) were 58% off, and 86% had the right sign. So rev-vdW-DF2 missed our pass mark (0.2 eV and 25%, with differences under 50% off and 85% right in sign). RPBE met it. Trends between faces are barely tested. No measured case had a halogen, a precursor or a large ligand, or was on Mo or a silicide.", "Against 9 binding energies of H, O and small molecules on Ru, Rh and Ir, derived from measurements, the mean absolute error was 0.33 eV (29% of the mean size) in rev-vdW-DF2, 0.49 (43%) in r²SCAN+rVV10, 0.33 (29%) in optB88-vdW and 0.29 (25%) in RPBE. In rev-vdW-DF2, all of them were too strong. RPBE's error is mostly that of NH₃ and two alkanes, which it binds too weakly or not at all. In rev-vdW-DF2, 7 differences between them of over 0.2 eV (0.61 on average) were 25% off, and 100% had the right sign. So rev-vdW-DF2 missed our pass mark (0.2 eV and 25%, with differences under 50% off and 85% right in sign). Trends between faces are barely tested. No measured case had a halogen, a precursor or a large ligand, or was on Mo or a compound."], "this_network": {"fragments": 90, "steps": {"with a saddle": 138, "with no saddle on their lowest proposed path": 1}, "layers": 20}, "how_steps_are_given": "Each functional's list is the reaction energy and the barrier (electronic, in eV), and log10 of the rate constant per second at 200, 300 and 400 °C. All are for the bare face, and count from reactants that lie apart, so crowding changes them. A rate is the constant times each reactant's coverage, and a landing's is for one site at its dose's pressure. The bonds and the prefactor are rev-vdW-DF2's, and the prefactor goes with the electronic barrier at 300 °C. The lists of fastest steps rank only scissions, chosen transfers and desorption, and not additions or most other reverse steps, which may be faster.", "cycle": {"simulation": "rev-vdW-DF2's at 350 °C", "outcome": "growth, off the film's composition, with solid C favoured; the co-reactant by itself, from the clean face, goes on depositing its own metal", "its last cycle's balance for each Ru atom, to two figures, without traces but with side reactions, which an endless supply of gas can make huge": "7500 [Al(N(CH3)2)3]2(g) + 940 Al(N(CH3)2)3(g) + Ru(tmm)(CO)3(g) → 0.11 Ru4Al13(s) + 0.56 RuAl6(s) + 48 Al(s) + 16000 AlH(N(CH3)2)2(g) + 8.9 AlH2(N(CH3)2)(g) + 0.23 CH3C(CH2)CH3(g) + 0.088 CH3CHCH2(g) + 58 HN(CH3)2(g) + 16000 CH3NCH2(g) + 0.73 CH3CCH(g) + 0.85 CH2NH(g) + 0.67 C2H2(g) + 3 CO(g) + 21 H2(g) + 0.25 CH3(g) + 0.048 CH4(g) + 0.099 NH3(g)", "route": "One closed route along that cycle's net flows, for one unit of RuAl6. Others run beside it, so its net reaction needn't be the balance. This route uses up RuAl6 in the dose of Ru(tmm)(CO)3, unlike the simulated dose as a whole, which gains it. On balance this route takes up no H2.", "net": {"reaction": "3 [Al(N(CH3)2)3]2(g) + Ru(tmm)(CO)3(g) → RuAl6(s) + 53/6 HN(CH3)2(g) + 55/6 CH3NCH2(g) + 4/3 CH3CCH(g) + 3 CO(g) + 1/2 H2(g)", "electronic energy, and free energy at 200, 300 and 400 °C with each gas at 1 bar, in eV": {"rev-vdW-DF2": [23.25, 6.73, 3.58, 0.46], "r²SCAN+rVV10": [25.04, 8.52, 5.38, 2.26], "optB88-vdW": [24.86, 8.33, 5.19, 2.07], "RPBE": [15.36, -1.16, -4.3, -7.42]}, "agreement": "The functionals disagree on the sign at 300 °C, where they differ by up to 9.68 eV, or 210% of its mean size.", "by_other_methods": {"about": "Enthalpy at 298 K, partly from measurement. The gases and the solid's free atoms are in each method, in Gaussians, with rev-vdW-DF2's vibrations. The atoms condense by their elements' measured enthalpies of sublimation (CRC Handbook, 2000), and a compound forms from its elements in rev-vdW-DF2. It has no spin–orbit coupling, whose lowering of a heavy atom would put deposition further downhill. No rate or simulation uses it. Against the tabulated enthalpies of 12 reductions of gaseous halides and oxides by H₂, the mean absolute error was 0.46 eV (20% of the mean size) in ωB97M-V, 0.55 (23%) in ωB97M(2) and 0.35 (15%) in CCSD(T). So ωB97M-V missed our pass mark (0.5 eV and 15%). On the 26 reactions by which the slabs' methods were checked, the mean absolute error was 0.72 eV (21% of the mean size) in ωB97M-V, 0.85 (25%) in ωB97M(2) and 0.32 (9.4%) in CCSD(T). On the 3 that burn ligands, the mean absolute error was 1.68 eV (2.7% of the mean size) in ωB97M-V, 1.68 (2.7%) in ωB97M(2) and 0.32 (2.1%) in CCSD(T) (on the 1 that gave a value). No scored case had Rh or Ir.", "enthalpy_at_25_°C_eV": {"ωB97M-V": 22.88, "ωB97M(2)": 23.37}}}, "doses": [{"dose": "Ru(tmm)(CO)3", "sum": "13/11 RuAl6(s) + Ru(tmm)(CO)3(g) → 6/11 Ru4Al13(s) + CH2C(CH)CH2* + 3 CO(g) + 1/2 H2(g)", "steps": [{"step": "Ru(tmm)(CO)3(g) → Ru(tmm)(CO)3*", "rev-vdW-DF2": [-1.53, 0.0, 3.7, 3.7, 3.6], "r²SCAN+rVV10": [-1.53, 0.0, 3.7, 3.7, 3.6], "optB88-vdW": [-1.71, 0.0, 3.7, 3.7, 3.6], "RPBE": [-0.26, 0.0, 1.3, 0.9, 0.7]}, {"step": "Ru(tmm)(CO)3* → Ru(CO)3* + tmm*", "note": "Its top is the highest of several saddles.", "rev-vdW-DF2": [-2.79, 0.27, 10.2, 10.7, 11.0], "r²SCAN+rVV10": [-2.73, 0.34, 9.4, 10.0, 10.5], "optB88-vdW": [-2.75, 0.27, 10.1, 10.6, 11.0], "RPBE": [-2.91, 0.3, 9.8, 10.4, 10.8], "bonds_at_the_saddle": "Ru–C 2.21 Å", "log10_prefactor": 13.0}, {"step": "Ru(CO)3* → Ru(CO)2* + CO*", "rev-vdW-DF2": [0.96, 1.55, -3.7, -0.9, 1.1], "r²SCAN+rVV10": [1.76, -6.0, -2.8, -0.6], "optB88-vdW": [0.87, 1.52, -3.4, -0.7, 1.2], "RPBE": [0.83, 1.77, -6.1, -2.9, -0.6], "bonds_at_the_saddle": "Ru–C 3.48 Å", "log10_prefactor": 12.7}, {"step": "Ru(CO)2* + tmm* → Ru(tmm)(CO)2*", "rev-vdW-DF2": [0.29, 0.62, 6.4, 7.5, 8.3], "r²SCAN+rVV10": [0.16, 0.49, 7.7, 8.6, 9.2], "optB88-vdW": [0.34, 0.66, 6.0, 7.2, 8.0], "RPBE": [0.54, 0.81, 4.3, 5.8, 6.8], "bonds_at_the_saddle": "Ru–C 2.85 Å", "log10_prefactor": 13.0}, {"step": "Ru(tmm)(CO)2* → Ru(tmm)(CO)* + CO*", "rev-vdW-DF2": [1.07, 1.44, -3.1, -0.4, 1.4], "r²SCAN+rVV10": [1.0, 1.43, -2.9, -0.3, 1.5], "optB88-vdW": [1.14, 1.34, -2.1, 0.4, 2.1], "RPBE": [0.96, 1.56, -4.4, -1.5, 0.5], "bonds_at_the_saddle": "Ru–C 2.77 Å", "log10_prefactor": 12.2}, {"step": "Ru(tmm)(CO)* → Ru(tmm)* + CO*", "rev-vdW-DF2": [1.4, 1.48, -3.1, -0.4, 1.6], "r²SCAN+rVV10": [1.55, 1.55, -3.9, -1.0, 1.1], "optB88-vdW": [1.32, 1.47, -3.0, -0.3, 1.7], "RPBE": [1.22, 1.6, -4.4, -1.4, 0.7], "bonds_at_the_saddle": "Ru–C 2.44 Å", "log10_prefactor": 12.7}, {"step": "Ru(tmm)* → Ru(CH2C(CH)CH2)* + H*", "rev-vdW-DF2": [0.76, 1.69, -4.0, -1.1, 0.9], "r²SCAN+rVV10": [1.13, 1.81, -5.2, -2.1, 0.1], "optB88-vdW": [0.59, 1.74, -4.5, -1.5, 0.6], "RPBE": [0.82, 1.77, -4.8, -1.8, 0.3], "bonds_at_the_saddle": "C–H 1.40 Å", "log10_prefactor": 13.8}, {"step": "Ru(CH2C(CH)CH2)* → Ru* + CH2C(CH)CH2*", "rev-vdW-DF2": [0.09, 0.81, 4.1, 5.6, 6.6], "r²SCAN+rVV10": [0.25, 0.94, 2.7, 4.5, 5.7], "optB88-vdW": [0.0, 0.74, 4.8, 6.2, 7.2], "RPBE": [-0.03, 0.73, 4.9, 6.3, 7.2], "bonds_at_the_saddle": "Ru–C 2.73 Å", "log10_prefactor": 12.7}, {"step": "CO* → CO(g)", "times": "3", "rev-vdW-DF2": [0.86, 0.86, 6.8, 8.2, 9.2], "r²SCAN+rVV10": [0.86, 0.86, 6.7, 8.2, 9.1], "optB88-vdW": [0.88, 0.88, 6.6, 8.0, 9.0], "RPBE": [0.59, 0.59, 9.6, 10.5, 11.1], "log10_prefactor": 15.7}, {"step": "2 H* → H2*", "times": "1/2", "rev-vdW-DF2": [0.34, 1.19, 0.7, 2.8, 4.3], "r²SCAN+rVV10": [0.15, 1.0, 2.8, 4.5, 5.8], "optB88-vdW": [0.44, 1.35, -1.0, 1.4, 3.2], "RPBE": [0.33, 1.31, -0.6, 1.8, 3.5], "bonds_at_the_saddle": "H–H 1.11 Å", "log10_prefactor": 13.3}, {"step": "H2* → H2(g)", "times": "1/2", "rev-vdW-DF2": [0.05, 0.05, 11.7, 11.7, 11.6], "r²SCAN+rVV10": [0.04, 0.04, 11.8, 11.7, 11.6], "optB88-vdW": [0.06, 0.06, 11.6, 11.6, 11.5], "RPBE": [-0.01, 0.0, 12.3, 12.1, 12.0], "log10_prefactor": 12.1}, {"step": "Ru* → Ru(s)", "reaction_energy_eV": {"rev-vdW-DF2": -1.54, "r²SCAN+rVV10": -1.83, "optB88-vdW": -1.37, "RPBE": -1.11}}, {"step": "4/11 RuAl6(s) → 1/11 Ru4Al13(s) + Al*", "times": "13/4", "reaction_energy_eV": {"rev-vdW-DF2": 0.8, "r²SCAN+rVV10": 1.06, "optB88-vdW": 0.71, "RPBE": 0.76}}, {"step": "4/13 Ru(s) + Al* → 1/13 Ru4Al13(s)", "times": "13/4", "reaction_energy_eV": {"rev-vdW-DF2": -1.43, "r²SCAN+rVV10": -1.78, "optB88-vdW": -1.38, "RPBE": -1.39}}]}, {"dose": "Al(N(CH3)2)3", "sum": "6/11 Ru4Al13(s) + 3 [Al(N(CH3)2)3]2(g) + CH2C(CH)CH2* → 24/11 RuAl6(s) + 53/6 HN(CH3)2(g) + 55/6 CH3NCH2(g) + 4/3 CH3CCH(g)", "steps": [{"step": "[Al(N(CH3)2)3]2(g) → 2 Al(N(CH3)2)3*", "times": "3", "rev-vdW-DF2": [-4.02, 0.0, 4.7, 4.6, 4.3], "r²SCAN+rVV10": [-4.12, 0.0, 4.7, 4.6, 4.5], "optB88-vdW": [-4.07, 0.0, 4.7, 4.6, 4.5], "RPBE": [-1.45, 0.0, -0.3, -1.7, -2.7]}, {"step": "Al(N(CH3)2)3* → Al(N(CH3)2)2* + N(CH3)2*", "times": "6", "rev-vdW-DF2": [0.3, 0.8, 5.1, 6.5, 7.5], "r²SCAN+rVV10": [0.52, 0.93, 3.7, 5.4, 6.6], "optB88-vdW": [0.36, 0.78, 5.2, 6.6, 7.6], "RPBE": [0.12, 0.64, 6.7, 7.9, 8.7], "bonds_at_the_saddle": "Al–N 3.14 Å", "log10_prefactor": 13.5}, {"step": "Al(N(CH3)2)2* → Al(N(CH3)2)* + N(CH3)2*", "times": "6", "rev-vdW-DF2": [0.53, 0.94, 3.6, 5.3, 6.5], "r²SCAN+rVV10": [0.81, 1.16, 1.3, 3.4, 4.9], "optB88-vdW": [0.52, 0.92, 3.8, 5.5, 6.6], "RPBE": [0.42, 0.98, 3.2, 5.0, 6.2], "bonds_at_the_saddle": "Al–N 3.14 Å", "log10_prefactor": 13.6}, {"step": "CH2C(CH)CH2* → CH2C(C)CH2* + H*", "rev-vdW-DF2": [0.48, 1.3, 0.2, 2.5, 4.0], "r²SCAN+rVV10": [0.59, 1.29, 0.3, 2.5, 4.1], "optB88-vdW": [0.44, 1.35, -0.3, 2.0, 3.6], "RPBE": [0.51, 1.43, -1.2, 1.3, 3.0], "bonds_at_the_saddle": "C–H 2.03 Å", "log10_prefactor": 13.9}, {"step": "CH2C(C)CH2* → CH2C(C)CH* + H*", "rev-vdW-DF2": [1.47, 1.87, -5.0, -1.8, 0.4], "r²SCAN+rVV10": [1.7, 1.94, -5.7, -2.4, -0.1], "optB88-vdW": [1.45, 1.94, -5.7, -2.4, -0.1], "RPBE": [1.54, 1.98, -6.2, -2.8, -0.4], "bonds_at_the_saddle": "C–H 1.60 Å", "log10_prefactor": 14.7}, {"step": "CH2C(C)CH* → CH2CC* + CH*", "rev-vdW-DF2": [0.21, 1.28, 1.2, 3.5, 5.1], "r²SCAN+rVV10": [0.22, 1.2, 2.0, 4.1, 5.7], "optB88-vdW": [0.18, 1.32, 0.7, 3.1, 4.7], "RPBE": [0.1, 1.27, 1.3, 3.5, 5.1], "bonds_at_the_saddle": "C–C 2.18 Å", "log10_prefactor": 14.7}, {"step": "Al(N(CH3)2)* → Al* + N(CH3)2*", "times": "6", "rev-vdW-DF2": [0.43, 0.9, 4.3, 5.9, 7.0], "r²SCAN+rVV10": [0.58, 1.13, 1.7, 3.8, 5.2], "optB88-vdW": [0.41, 0.83, 5.0, 6.5, 7.5], "RPBE": [0.29, 0.84, 4.9, 6.4, 7.4], "bonds_at_the_saddle": "Al–N 3.46 Å", "log10_prefactor": 13.7}, {"step": "N(CH3)2* → CH3NCH2* + H*", "times": "55/6", "rev-vdW-DF2": [0.45, 2.4, 4.3, 5.7], "r²SCAN+rVV10": [0.68, 1.28, 1.3, 3.5, 5.0], "optB88-vdW": [0.35, 1.17, 2.5, 4.5, 5.8], "RPBE": [0.45, 1.16, 2.6, 4.5, 5.9], "bonds_at_the_saddle": "C–H 1.85 Å", "log10_prefactor": 14.7}, {"step": "CH3NCH2* → CH3NCH2(g)", "times": "55/6", "rev-vdW-DF2": [1.63, 1.63, 1.0, 3.9, 5.9], "r²SCAN+rVV10": [1.56, 1.56, 1.7, 4.5, 6.4], "optB88-vdW": [1.72, 1.72, 0.0, 3.1, 5.2], "RPBE": [0.91, 0.91, 8.7, 10.2, 11.3], "log10_prefactor": 18.2}, {"step": "1/11 Ru4Al13(s) + Al* → 4/11 RuAl6(s)", "times": "6", "reaction_energy_eV": {"rev-vdW-DF2": -0.8, "r²SCAN+rVV10": -1.06, "optB88-vdW": -0.71, "RPBE": -0.76}}, {"step": "CH* → C* + H*", "times": "1/3", "rev-vdW-DF2": [0.53, 1.45, -1.7, 0.8, 2.7], "r²SCAN+rVV10": [0.76, 1.45, -1.7, 0.9, 2.7], "optB88-vdW": [0.42, 1.48, -2.0, 0.6, 2.5], "RPBE": [0.43, 1.62, -3.5, -0.6, 1.4], "bonds_at_the_saddle": "C–H 1.67 Å", "log10_prefactor": 13.6}, {"step": "CH* + C* → CHC*", "times": "1/3", "rev-vdW-DF2": [-0.9, 0.83, 3.8, 5.3, 6.4], "r²SCAN+rVV10": [-0.99, 0.82, 3.8, 5.4, 6.5], "optB88-vdW": [-0.88, 0.86, 3.4, 5.1, 6.2], "RPBE": [-0.83, 0.97, 2.3, 4.1, 5.4], "bonds_at_the_saddle": "C–C 2.32 Å", "log10_prefactor": 12.6}, {"step": "CHC* → C2* + H*", "times": "1/3", "rev-vdW-DF2": [0.29, 0.69, 6.6, 7.7, 8.4], "r²SCAN+rVV10": [0.27, 0.68, 6.6, 7.7, 8.5], "optB88-vdW": [0.2, 0.64, 7.1, 8.1, 8.8], "RPBE": [0.33, 0.81, 5.3, 6.6, 7.5], "bonds_at_the_saddle": "C–H 1.88 Å", "log10_prefactor": 13.7}, {"step": "N(CH3)2* + H* → HN(CH3)2*", "times": "53/6", "rev-vdW-DF2": [0.11, 1.08, 2.7, 4.7, 6.1], "r²SCAN+rVV10": [-0.16, 0.91, 4.5, 6.2, 7.3], "optB88-vdW": [0.22, 1.23, 1.2, 3.4, 5.0], "RPBE": [0.08, 1.16, 1.9, 4.0, 5.5], "bonds_at_the_saddle": "N–H 1.48 Å", "log10_prefactor": 14.2}, {"step": "HN(CH3)2* → HN(CH3)2(g)", "times": "53/6", "rev-vdW-DF2": [1.14, 1.14, 5.8, 7.7, 9.0], "r²SCAN+rVV10": [1.22, 1.22, 5.0, 7.0, 8.4], "optB88-vdW": [5.4, 7.4, 8.7], "RPBE": [0.47, 0.47, 12.9, 13.1, 13.1], "log10_prefactor": 17.7}, {"step": "C2* + CH* → CHCC*", "times": "1/3", "rev-vdW-DF2": [-0.93, 0.99, 1.7, 3.5, 4.8], "r²SCAN+rVV10": [-0.76, 1.1, 0.5, 2.5, 4.0], "optB88-vdW": [-1.01, 1.04, 1.1, 3.1, 4.4], "RPBE": [-1.07, 1.11, 0.4, 2.4, 3.9], "bonds_at_the_saddle": "C–C 2.02 Å", "log10_prefactor": 12.2}, {"step": "CHCC* + H* → CH2CC*", "times": "1/3", "rev-vdW-DF2": [-0.4, 0.96, 3.5, 5.2, 6.4], "r²SCAN+rVV10": [-0.53, 0.71, 6.1, 7.4, 8.3], "optB88-vdW": [-0.26, 1.15, 1.5, 3.6, 5.0], "RPBE": [-0.27, 1.14, 1.6, 3.7, 5.1], "bonds_at_the_saddle": "C–H 1.52 Å", "log10_prefactor": 13.7}, {"step": "CH2CC* + H* → CH3CC*", "times": "4/3", "rev-vdW-DF2": [-0.25, 1.27, -0.3, 2.0, 3.7], "r²SCAN+rVV10": [-0.48, 1.13, 1.2, 3.3, 4.7], "optB88-vdW": [-0.14, 1.39, -1.6, 1.0, 2.8], "RPBE": [-0.36, 1.4, -1.7, 0.8, 2.7], "bonds_at_the_saddle": "C–H 1.70 Å", "log10_prefactor": 13.2}, {"step": "CH3CC* + H* → CH3CCH*", "times": "4/3", "rev-vdW-DF2": [-0.41, 0.5, 7.8, 8.7, 9.4], "r²SCAN+rVV10": [-0.44, 0.33, 9.6, 10.2, 10.6], "optB88-vdW": [-0.46, 0.6, 6.8, 7.9, 8.6], "RPBE": [-0.54, 0.61, 6.6, 7.7, 8.5], "bonds_at_the_saddle": "C–H 1.78 Å", "log10_prefactor": 13.1}, {"step": "CH3CCH* → CH3CCH(g)", "times": "4/3", "rev-vdW-DF2": [1.65, 1.65, -0.1, 2.8, 4.9], "r²SCAN+rVV10": [1.53, 1.53, 1.2, 3.9, 5.8], "optB88-vdW": [1.75, 1.75, -1.2, 1.9, 4.1], "RPBE": [1.16, 1.16, 5.1, 7.1, 8.5], "log10_prefactor": 17.3}]}]}, "competing_reactions": {"fastest_steps_of_each_reactant_and_ligand": {"Ru(tmm)(CO)3*": [{"step": "Ru(tmm)(CO)3* → Ru(CO)3* + tmm*", "values": "as above"}, {"step": "Ru(tmm)(CO)3* → Ru(tmm)(CO)2* + CO*", "note": "Its top is the highest of several saddles.", "rev-vdW-DF2": [-1.54, 0.36, 8.5, 9.1, 9.5], "r²SCAN+rVV10": [-1.4, 0.45, 7.6, 8.4, 8.9], "optB88-vdW": [-1.54, 0.46, 7.5, 8.2, 8.8], "RPBE": [-1.54, 0.76, 4.3, 5.6, 6.6], "bonds_at_the_saddle": "Ru–C 2.58 Å", "log10_prefactor": 12.3}, {"step": "Ru(tmm)(CO)3* → Ru(tmm)(CO)3(g)", "rev-vdW-DF2": [1.53, 1.53, 1.8, 4.6, 6.5], "r²SCAN+rVV10": [1.53, 1.53, 1.8, 4.6, 6.5], "optB88-vdW": [1.71, 1.71, 0.0, 3.1, 5.2], "RPBE": [0.26, 0.26, 13.0, 13.1, 13.1], "log10_prefactor": 18.1}], "Al(N(CH3)2)3*": [{"step": "Al(N(CH3)2)3* → Al(N(CH3)2)2* + N(CH3)2*", "values": "as above"}, {"step": "Al(N(CH3)2)3* → Al(N(CH3)2)3(g)", "rev-vdW-DF2": [2.96, 2.96, -10.9, -5.5, -1.8], "r²SCAN+rVV10": [3.12, 3.12, -12.6, -6.9, -3.0], "optB88-vdW": [3.05, 3.05, -11.9, -6.4, -2.5], "RPBE": [1.15, 1.15, 8.4, 10.4, 11.7], "log10_prefactor": 20.5}], "H2*": [{"step": "H2* → H2(g)", "values": "as above"}, {"step": "H2* → 2 H*", "rev-vdW-DF2": [-0.34, 0.86, 1.5, 2.9, 3.9], "r²SCAN+rVV10": [-0.15, 0.84, 1.6, 3.0, 4.0], "optB88-vdW": [-0.44, 0.91, 0.9, 2.4, 3.4], "RPBE": [-0.33, 0.98, 0.2, 1.8, 3.0], "bonds_at_the_saddle": "H–H 1.11 Å", "log10_prefactor": 10.4}], "tmm*": [{"step": "tmm* → CH2C(CH)CH2* + H*", "rev-vdW-DF2": [0.74, 1.56, -2.1, 0.5, 2.4], "r²SCAN+rVV10": [0.96, 1.58, -2.4, 0.3, 2.2], "optB88-vdW": [0.68, 1.64, -3.0, -0.2, 1.8], "RPBE": [0.78, 1.68, -3.4, -0.6, 1.4], "bonds_at_the_saddle": "C–H 1.42 Å", "log10_prefactor": 14.2}], "CO*": [{"step": "CO* → CO(g)", "values": "as above"}, {"step": "CO* → C* + O*", "rev-vdW-DF2": [-0.47, 0.68, 4.5, 5.7, 6.5], "r²SCAN+rVV10": [-0.29, 0.87, 2.5, 4.0, 5.1], "optB88-vdW": [-0.59, 0.61, 5.3, 6.3, 7.0], "RPBE": [-0.27, 1.0, 1.1, 2.9, 4.1], "bonds_at_the_saddle": "C–O 2.13 Å", "log10_prefactor": 11.7}], "N(CH3)2*": [{"step": "N(CH3)2* → CH3NCH2* + H*", "values": "as above"}]}, "the_precursor_alone": {"about": "One dose and purge of the precursor on the clean face at 400 °C, in rev-vdW-DF2's simulation.", "gases_given_off_less_taken_up_per_nm2": {"CO(g)": 3.6, "Ru(tmm)(CO)3(g)": -2.0, "H2(g)": 0.6, "C2H2(g)": 0.041, "CH3C(CH2)CH3(g)": 0.018, "CH3CCH(g)": 0.0053}, "left_on_each_nm2": {"tmm*": 1.2, "Ru(CO)2*": 1.1, "CH2C(C)CH2*": 0.47, "CH2C(CH)CH2*": 0.18}, "one_of_its_routes": "Ru(tmm)(CO)3(g) → Ru(CO)2* + tmm* + CO(g)", "steps": [{"step": "Ru(tmm)(CO)3(g) → Ru(tmm)(CO)3*", "values": "as above"}, {"step": "Ru(tmm)(CO)3* → Ru(CO)3* + tmm*", "values": "as above"}, {"step": "Ru(CO)3* → Ru(CO)2* + CO*", "values": "as above"}, {"step": "CO* → CO(g)", "values": "as above"}]}, "by_thermodynamics": {"about": "Each reactant's most favourable overall reaction by itself or with the film, whatever its rate, among the calculated solids and this network's gases, by rev-vdW-DF2's free energy at 300 °C.", "Ru(tmm)(CO)3": {"reaction": "2 RuAl(s) + Ru(tmm)(CO)3(g) → Al2O3(s) + 3 Ru(s) + 11/2 C(s) + 3/2 CH4(g)", "electronic energy, and free energy at 200, 300 and 400 °C with each gas at 1 bar, in eV": {"rev-vdW-DF2": [-11.11, -10.55, -10.43, -10.3], "r²SCAN+rVV10": [-11.76, -11.2, -11.08, -10.95], "optB88-vdW": [-11.56, -11.0, -10.88, -10.75], "RPBE": [-7.97, -7.41, -7.29, -7.16]}, "agreement": "The functionals agree on the sign at 300 °C, where they differ by up to 3.79 eV, or 38% of its mean size."}, "Al(N(CH3)2)3": {"reaction": "4 RuAl(s) + [Al(N(CH3)2)3]2(g) → 6 AlN(s) + 4 Ru(s) + 3 C(s) + 9 CH4(g)", "electronic energy, and free energy at 200, 300 and 400 °C with each gas at 1 bar, in eV": {"rev-vdW-DF2": [-13.65, -18.98, -19.92, -20.84], "r²SCAN+rVV10": [-14.42, -19.75, -20.69, -21.61], "optB88-vdW": [-14.43, -19.76, -20.7, -21.62], "RPBE": [-12.83, -18.16, -19.1, -20.02]}, "agreement": "The functionals agree on the sign at 300 °C, where they differ by up to 1.60 eV, or 8% of its mean size."}, "H2": "none"}, "decomposition_in_the_gas": {"method": "Single points in Gaussian bases in our DFT code, on PBE0-D3(BJ) structures, for the single steps that a search with the learned potential OrbMol-v2 found likeliest. Saddles have transition-state theory's rates, and bonds that break without one a ceiling, from rejoining at every collision. The rates are for 10 Pa of the vapour in 100 Pa of N2, and are forward ones alone, so less is lost where the products rejoin. Surfaces, chains and routes of several steps aren't counted, and can be far faster. Against 5 measured rates of silanes' and aluminium alkyls' eliminations at high pressure, the rates were off by a mean factor of 18.1 in ωB97M-V, 19.8 in PBE0-D3(BJ) and 86.0 in r²SCAN-D4. As free-energy barriers, in ωB97M-V, 8 differences between them of over 0.2 eV (0.68 on average) were 29% off, and 100% had the right sign. So ωB97M-V missed our pass mark (tenfold, with differences under 50% off and 85% right in sign). No transition metal's rate was checked, nor the slowing at low pressure. These rates aren't in the simulation.", "Ru(tmm)(CO)3": {"fastest_at_400_°C": "Ru(tmm)(CO)3 → Ru(tmm)(CO)2 + CO", "log10 of a ceiling on the calculated channels' forward rate per second at 200, 300 and 400 °C": {"ωB97M-V": [-0.9, 2.5, 4.6], "PBE0-D3(BJ)": [-3.2, 0.6, 3.2], "r²SCAN-D4": [-3.7, 0.2, 2.9], "ωB97M(2)": [-2.6, 1.1, 3.6], "CCSD(T)": [-1.5, 2.0, 4.3]}}, "Al(N(CH3)2)3": {"fastest_at_400_°C": "Al(N(CH3)2)3 → AlH(N(CH3)2)2 + CH3NCH2", "doubts": ["These are the rates of the route through single Al(N(CH3)2)3 alone, and neither the vapour's rate nor a ceiling on it: at 300 °C it's mostly oligomers, which may decompose far faster by themselves.", "Some of these results are doubtful; see the notes after them."], "log10 of the calculated channels' forward rate per second at 200, 300 and 400 °C": {"ωB97M-V": [-10.5, -5.0, -1.2], "PBE0-D3(BJ)": [-9.6, -4.3, -0.5], "r²SCAN-D4": [-8.3, -3.2, 0.4], "ωB97M(2)": [-10.5, -5.0, -1.2], "CCSD(T)": [-10.8, -5.3, -1.4]}, "notes_on_the_results": {"doubts": ["The splitting of Al2(N(CH3)2)6 isn't counted as decomposition. In ωB97M-V, under 0.1% of the formula units in 10 Pa are single Al(N(CH3)2)3 at 100 °C, and 16.8% at 400 °C. The total lacks their reactions with each other, and the oligomers' own channels."]}}, "H2": {"fastest_at_400_°C": "H2 → 2 H", "log10 of a ceiling on the calculated channels' forward rate per second at 200, 300 and 400 °C": {"ωB97M-V": [-39.8, -31.6, -25.8], "PBE0-D3(BJ)": [-38.0, -30.1, -24.5], "r²SCAN-D4": [-39.4, -31.3, -25.6], "ωB97M(2)": [-39.8, -31.6, -25.8], "CCSD(T)": [-40.2, -31.9, -26.1]}}}}, "simulated_growth": {"about": "Simulated every 25 °C. Growth is the metal's atoms a nm² in the last cycle, and counts from 0.15. It's unlimited, as in chemical vapour deposition, if it's over 30 or if a dose of the precursor by itself still deposits over a quarter as much after 200 to 1,900 s of it, on the shared steps, which lack any traps or routes that this cycle's add. That deposit may then still be changing, by tenfold or more. What one reactant deposits otherwise is named at about that share, and etching is a net loss of the metal. Such rates assume an endless supply of gas. Self-limited growth needn't be saturated, since the cycle may clear the residues that stop a reactant by itself. A window is where growth is self-limited, the metal's share of the deposit is within 9 at.% of the film's, the precursor doesn't go on depositing with its residues, and no foreign solid is named. One is named only if it's favoured at the end of every dose (in unlimited growth, of the precursor's), among the elements and the incomplete set of compounds, nearly all binary, that were calculated. The face also has to hold over one atom a nm² of each of its foreign elements, even if only in whole ligands, so a solid may be favoured within a window too. Of several, the one that gains most for each of its atoms is named, though another may be more stable. All four functionals put every checked deposition from a halide, a carbonyl or RuO4 too far uphill, by about half of its enthalpy's mean size, so a lack of growth, or etching, may be false even where they agree.", "doubt": "Any metal from the precursor by itself grows at this compound face's rates, though it would soon cover the face, so such growth may be false. The precursor's carbon has no sink in the model's main runs, so any that stays shuts the face, and limits the growth by assumption. A lack of deposition by the precursor alone, or a window's upper end, is therefore no sign that it's stable. In the other limit, if its carbon can also become graphite with no barrier, which may be too easy, the precursor alone first goes on depositing at 400 °C in rev-vdW-DF2. Only bare C atoms and chains become graphite, so any other fragments can jam the face, and delay that by over 100 K. At 300 °C in rev-vdW-DF2; 350 °C in optB88-vdW the cycles don't settle, but swing, and their mean is given. Such swings need the model's uniform layer, and may not be real. In rev-vdW-DF2 at 300 °C a dose converts or removes nearly all of the main solid in the one layer within reach, so with a deeper reach it might go on.", "rev-vdW-DF2": {"outcomes": {"50 to 200 °C": "no growth of RuAl, with solid C favoured", "225 to 275 °C": "no growth of RuAl, with solid C favoured; the co-reactant by itself, from the clean face, goes on depositing its own metal", "300 °C": "no growth of RuAl, with solid C favoured; a dose converts or removes nearly all of the main solid within reach, so the amounts may depend on that assumed depth; the co-reactant by itself, from the clean face, goes on depositing its own metal", "325 °C": "no growth of RuAl, with solid C favoured; the co-reactant by itself, from the clean face, goes on depositing its own metal", "350 °C": "growth, off the film's composition, with solid C favoured; the co-reactant by itself, from the clean face, goes on depositing its own metal", "375 to 650 °C": "unlimited growth, off the film's composition, with solid C favoured; the co-reactant by itself, from the clean face, goes on depositing its own metal"}, "°C": [100, 150, 200, 250, 300, 350, 400], "Ru in a cycle": [0, 0, 0, 0.026, 0.011, 0.16, 0.56], "Al in a cycle": [0, 0, 0, 0, 0.11, 8.5, 2300], "Ru from the precursor alone, with no sink for its carbon": [0, 0, 0, 0, 0.0059, 0.022, 0.25], "Ru from the precursor alone, if its residues can form solids, and its carbon graphite, with no barrier": [0, 0, 0, 0, 0.0059, 0.023, 0.21], "atoms from Al(N(CH3)2)3 alone, in one dose after a long exposure of the clean face": [0, 0.089, 0.098, 2.6, 64, 860, 9700], "still_changing_in_the_last_cycle": "325 °C", "earlier_cycles_that_did_grow_where_the_last_doesn't,_if_ten_or_more": {"325 °C": 15}, "where_the_layer_swings_from_cycle_to_cycle_so_that_the_last_ones'_mean_is_given": "300 °C", "C left in broken ligands by its first dose": [0, 0.0054, 0.028, 0.059, 0.18, 0.76, 2.7], "at_325_°C_where_the_cycles_give_no_growth": {"left_on_each_nm2": {"tmm*": 2.8, "AlH(N(CH3)2)2*": 1.8, "CH2C(CH)CH2*": 0.051}}}, "r²SCAN+rVV10": {"outcomes": {"50 to 325 °C": "no growth of RuAl, with solid C favoured", "350 to 375 °C": "no growth of RuAl, with solid C favoured; the co-reactant by itself, from the clean face, goes on depositing its own metal", "400 °C": "the cycles deposit an excess of the co-reactant's metal, with solid C favoured; the co-reactant by itself, from the clean face, goes on depositing its own metal", "425 to 450 °C": "unlimited growth, off the film's composition, with solid C favoured; the co-reactant by itself, from the clean face, goes on depositing its own metal", "475 °C": "unlimited growth, off the film's composition, with solid C favoured; a dose converts or removes nearly all of the main solid within reach, so the amounts may depend on that assumed depth; the co-reactant by itself, from the clean face, goes on depositing its own metal", "500 to 650 °C": "unlimited growth, off the film's composition, with solid C favoured; the co-reactant by itself, from the clean face, goes on depositing its own metal"}, "°C": [100, 150, 200, 250, 300, 350, 400], "Ru in a cycle": [0, 0, 0, 0, 0.011, 0.038, 0.12], "Al in a cycle": [0, 0, 0, 0, 0, 0, 5.2], "Ru from the precursor alone, with no sink for its carbon": [0, 0, 0, 0, 0, 0.021, 0.085], "Ru from the precursor alone, if its residues can form solids, and its carbon graphite, with no barrier": [0, 0, 0, 0, 0, 0.021, 0.061], "atoms from Al(N(CH3)2)3 alone, in one dose after a long exposure of the clean face": [0, 0, 0.0056, 0.014, 0.03, 0.52, 7.5], "C left in broken ligands by its first dose": [0, 0, 0.011, 0.023, 0.052, 0.19, 0.83], "at_375_°C_where_the_cycles_give_no_growth": {"left_on_each_nm2": {"tmm*": 2.7, "AlH(N(CH3)2)2*": 1.9, "CH2C(C)CH2*": 0.065}, "most_limiting_step": "CH3C(CH2)CH2* + H* → CH3C(CH2)CH3*, in the dose and purge of H2. Its barrier on the bare face is 1.42 eV. Made ten times faster both ways, it raises the growth a few cycles later from 0.07 to 0.11, the most of 33 tried that pile up no residue. Over the last 20 of 200 more cycles the mean growth is 0.11 with that haste, and 0.07 without."}}, "optB88-vdW": {"outcomes": {"50 to 200 °C": "no growth of RuAl, with solid C favoured", "225 to 325 °C": "no growth of RuAl, with solid C favoured; the co-reactant by itself, from the clean face, goes on depositing its own metal", "350 °C": "no growth of RuAl, with solid C favoured; a dose converts or removes nearly all of the main solid within reach, so the amounts may depend on that assumed depth; the co-reactant by itself, from the clean face, goes on depositing its own metal", "375 °C": "growth, off the film's composition, with solid AlN favoured; the co-reactant by itself, from the clean face, goes on depositing its own metal", "400 °C": "the cycles deposit an excess of the co-reactant's metal, off the film's composition, with solid C favoured; the co-reactant by itself, from the clean face, goes on depositing its own metal", "425 °C": "the cycles deposit an excess of the co-reactant's metal, off the film's composition; the co-reactant by itself, from the clean face, goes on depositing its own metal", "450 to 475 °C": "unlimited growth, off the film's composition, with solid C favoured; a dose converts or removes nearly all of the main solid within reach, so the amounts may depend on that assumed depth; the co-reactant by itself, from the clean face, goes on depositing its own metal", "500 to 650 °C": "unlimited growth, off the film's composition, with solid C favoured; the co-reactant by itself, from the clean face, goes on depositing its own metal"}, "°C": [100, 150, 200, 250, 300, 350, 400], "Ru in a cycle": [0, 0, 0, 0.0078, 0.066, 0.089, 2.0], "Al in a cycle": [0, 0, 0, 0, 0.089, 0.35, 2200], "Ru from the precursor alone, with no sink for its carbon": [0, 0, 0, 0.029, 0, 0.012, 0.076], "Ru from the precursor alone, if its residues can form solids, and its carbon graphite, with no barrier": [0, 0, 0, 0.029, 0, 0.013, 0.098], "atoms from Al(N(CH3)2)3 alone, in one dose after a long exposure of the clean face": [0, 0.016, 0.049, 1.1, 32, 450, 4200], "still_changing_in_the_last_cycle": "225 and 325 °C", "earlier_cycles_that_did_grow_where_the_last_doesn't,_if_ten_or_more": {"275 °C": 18, "300 °C": 13}, "where_the_layer_swings_from_cycle_to_cycle_so_that_the_last_ones'_mean_is_given": "350 °C", "C left in broken ligands by its first dose": [0, 0, 0.036, 0.091, 0.2, 0.6, 2.3], "at_350_°C_where_the_cycles_give_no_growth": {"left_on_each_nm2": {"CHCC*": 2.2, "Al*": 1.5, "tmm*": 1.1, "AlH(N(CH3)2)2*": 1.0}}}, "RPBE": {"outcomes": {"50 to 125 °C": "no growth of RuAl, with solid C favoured", "150 °C": "no growth of RuAl, with solid Al2O3 favoured", "175 to 350 °C": "no growth of RuAl, with solid C favoured; the co-reactant by itself, from the clean face, goes on depositing its own metal", "375 to 475 °C": "the cycles deposit an excess of the co-reactant's metal, with solid C favoured; the co-reactant by itself, from the clean face, goes on depositing its own metal", "500 to 575 °C": "unlimited growth, off the film's composition, with solid C favoured; the co-reactant by itself, from the clean face, goes on depositing its own metal", "600 to 650 °C": "unlimited growth, off the film's composition; the co-reactant by itself, from the clean face, goes on depositing its own metal"}, "°C": [100, 150, 200, 250, 300, 350, 400], "Ru in a cycle": [0, 0, 0, 0, 0, 0, 0.0061], "Al in a cycle": [0, 0.025, 0.0064, 0, -0.013, 0.082, 10], "Ru from the precursor alone, with no sink for its carbon": [0, 0, 0, 0, 0, 0, 0], "Ru from the precursor alone, if its residues can form solids, and its carbon graphite, with no barrier": [0, 0, 0, 0, 0, 0, 0], "atoms from Al(N(CH3)2)3 alone, in one dose after a long exposure of the clean face": [0, 0.043, 0.2, 1.3, 11, 39, 39], "still_changing_in_the_last_cycle": "150 to 425 °C", "C left in broken ligands by its first dose": [0, 0, 0, 0.013, 0.026, 0.07, 0.26], "at_350_°C_where_the_cycles_give_no_growth": {"left_on_each_nm2": {"Al*": 6.3, "Ru(CO)2*": 1.7, "tmm*": 0.73, "CHCC*": 0.38}, "most_limiting_step": "The face is still slowly filling with C and O, of which the doses remove less than they bring."}}, "rev-vdW-DF2, if every adsorbate crowds every other": {"50 to 225 °C": "no growth of RuAl, with solid C favoured", "250 to 375 °C": "no growth of RuAl, with solid C favoured; the co-reactant by itself, from the clean face, goes on depositing its own metal", "400 to 650 °C": "unlimited growth, off the film's composition, with solid C favoured; the co-reactant by itself, from the clean face, goes on depositing its own metal"}}, "one_simulated_cycle": {"about": "Cycle 36 of rev-vdW-DF2's simulation at 350 °C, on each nm². Only the largest amounts are given.", "doses": [{"dose": "Ru(tmm)(CO)3", "gases_given_off_less_taken_up": {"CO(g)": 0.45, "Ru(tmm)(CO)3(g)": -0.16, "H2(g)": 0.076, "CH3C(CH2)CH3(g)": 0.028, "CH3(g)": 0.019}, "left_after_its_purge": {"Al*": 8.3, "tmm*": 2.4, "CH2C(C)CH2*": 0.21, "CH2C(CH)CH2*": 0.14, "Ru(CO)2*": 0.12}, "change_in_solids": {"Al(s)": -0.58, "RuAl6(s)": 0.071}}, {"dose": "Al(N(CH3)2)3", "gases_given_off_less_taken_up": {"CH3NCH2(g)": 2600, "AlH(N(CH3)2)2(g)": 2600, "[Al(N(CH3)2)3]2(g)": -1200, "Al(N(CH3)2)3(g)": -150, "HN(CH3)2(g)": 9.3, "H2(g)": 3.3, "AlH2(N(CH3)2)(g)": 1.4}, "left_after_its_purge": {"Al*": 8.3, "tmm*": 2.5, "Ru(CO)2*": 0.11, "CH2C(C)CH2*": 0.11, "CH2C(CH)CH2*": 0.1}, "change_in_solids": {"Al(s)": 8.3}}, {"dose": "H2", "gases_given_off_less_taken_up": {"H2(g)": 0.014, "CH3(g)": 0.0094}, "left_after_its_purge": {"Al*": 8.3, "tmm*": 2.4, "CH2C(C)CH2*": 0.13, "Ru(CO)2*": 0.11, "CH2C(CH)CH2*": 0.11}, "change_in_solids": {}}]}, "simulated_window_up_to_400_°C": {"rev-vdW-DF2": "none", "r²SCAN+rVV10": "none", "optB88-vdW": "none", "RPBE": "none", "agreement": "No functional has one.", "rev-vdW-DF2, if every adsorbate crowds every other": "none"}}